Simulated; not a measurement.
{"formula": "Y2AgGa9", "space_group": "P4/mmm", "property": "plasma frequency and Fermi velocity", "method": {"name": "r²SCAN", "program": "The DFT code and BoltzTraP2 26.3.1", "known_error": "In our tests on 28 metals, its plasma frequencies missed the measured ones by 13% in the median and were mostly too high, most of all in the magnets Fe and FeSn, at 1.7 and 2.6 times the measured."}, "notes": ["BoltzTraP2 interpolated the bands from 1496 irreducible k-points. The sums over the Fermi surface are at 300 K, without spin–orbit coupling. The plasma frequency is Drude's, unscreened. All electrons are taken to have one mean free path λ, which isn't calculated. Correlations that make electrons heavier are left out."], "values": {"plasma_frequency_eV": 5.07, "rms_fermi_velocity_1e5_m_per_s": 8.1, "resistivity_times_mean_free_path_1e-16_ohm_m2": 16.6, "lowest_plasma_frequency_eV": 3.97, "highest_plasma_frequency_eV": 5.53, "resistivity_times_mean_free_path_along_best_axis_1e-16_ohm_m2": 14.4, "resistivity_times_mean_free_path_along_worst_axis_1e-16_ohm_m2": 23.7}, "structure": {"cell": {"a": 4.207, "c": 12.642}, "sites": [["Y", "2g", 0, 0, 0.3241], ["Ag", "1a", 0, 0, 0], ["Ga", "1c", 0.5, 0.5, 0], ["Ga", "2e", 0, 0.5, 0.5], ["Ga", "2h", 0.5, 0.5, 0.3503], ["Ga", "4i", 0, 0.5, 0.1497]], "relaxed_in": "r²SCAN", "starting_structure": "a calculated one from the Alexandria database"}, "ground_state": {"method": "r²SCAN", "program": "dft", "energy_above_hull_meV_per_atom": 97, "magnetic_order": "none"}, "notes_on_the_results": {"notes": ["The plasma frequency is 5.53 eV in the ab plane and 3.97 along c, with a root mean square of 5.07. On their own k-mesh, these sums have 0.28 states per eV and atom at the Fermi level.", "The resistivity times λ is 14.4 × 10⁻¹⁶ Ω m² in the ab plane and 23.7 along c, with a harmonic mean of 16.6."]}, "run_times": {"this_property": ["r²SCAN single point with band energies (12 atoms, 196 k-points, bands at 45 k-points): 19 s on 4 vCPUs (AMD EPYC).", "r²SCAN single point with band energies, 8 runs (12 atoms, 196 k-points): from 11 s (bands at 105 k-points) to 42 s (bands at 1,496 k-points) on 16 vCPUs (AMD EPYC), summing to 2.8 min.", "BoltzTraP2, band interpolation and Boltzmann transport, 5 runs (12 atoms): from 7 s (6 bands, 45 irreducible k-points) to 22 s (7 bands, 1,496 irreducible k-points) on 4 vCPUs (Intel Xeon), summing to 55 s.", "Together these used 49 vCPU-minutes."]}}